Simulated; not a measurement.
{"compound": "W(C4H6)(CO)4", "formula": "C8H6O4W", "g_per_mol": 350.0, "ligands_with_charges_guessed_from_their_bond_lengths": {"C4H6": "C=CC=C, bound by 4 C in the start", "CO": "[C-]#[O+], bound by 1 C in the start"}, "crystal": "This packing is hypothetical. The start is the measured structure of Cr(C4H6)(CO)4 (at 137 K, Reiss and Finze, 2011, doi:10.1107/S1600536811004636; COD 2229507), with its Cr replaced by W. A real crystal of the compound, if there is one, may pack or join in another way, which would probably make it less volatile. As it's used here, it's in P-1 and is made of molecules, with 2 C8H6O4W in a primitive cell.", "method": "Plane-wave PAW DFT in VASP 6.6.1, at 520 eV, without spin–orbit coupling. rev-vdW-DF2 relaxed the crystal, with its cell and in its starting symmetry unless a mode at Γ proved clearly unstable, and the free molecule. r²SCAN-D4, r²SCAN+rVV10 and, in all but the dearest crystals, PBE0-D4 are single points on those structures. The compound is taken to stay this crystal and to evaporate whole: melting, other crystal forms, the loss of a ligand and decomposition weren't calculated, so a value doesn't show that it can be sublimed. Each molecule is in a cube that keeps it over 9 Å from its images, with a dipole correction. The crystal's k-mesh is 3×3×2 for its energies, in a primitive cell of 6.5×6.9×11.1 Å. PBE0's exact exchange is cut off at 7 Å in both phases. No larger or smaller molecule was tried in the vapour. Every method shares rev-vdW-DF2's harmonic vibrations. The crystal has no thermal expansion or disorder, which overstates the entropy of sublimation and the pressure. The gas is ideal, with one conformer and any mirror image. Above its melting point the real pressure is the liquid's, which is lower. The vibrations come from finite differences, of 0.015 Å in the gas and 0.015 Å in the crystal, in a cell of 114 atoms at one k-point, with Phonopy and no dipole–dipole correction. Imaginary modes count as real, and none as under 8 cm⁻¹. By our own approximation, each group that can turn has a weak further spring, so that its entropy tends to a free rotor's and doesn't grow without limit.", "known_errors": ["In a check against measurements, rev-vdW-DF2 met our marks for enthalpies and temperatures, but missed our mark for changes between like compounds. They're mostly halides, carbonyls, cyclopentadienyls and β-diketonates, with no amide or alkoxide. Some vibrations, single points and gases' shapes were redone after its first scores.", "On 69 measured crystals the enthalpy's mean error was 13% in rev-vdW-DF2, 13% in r²SCAN-D4, 19% in r²SCAN+rVV10 and 11% in PBE0-D4, with biases of +8%, +3%, +17% and +3%. Part of that is the measurements', as two of one compound differ by 13% on average, in the 39 that have several. In rev-vdW-DF2 the change between 92 like pairs was off by 14 kJ/mol (81% of its mean size), with the right sign in 40 of the 53 changes of 10 kJ/mol or more.", "On 29, the kelvins at which a measured pressure is reached were off by 8%, 12%, 8% and 12%, in that order of methods, and the pressures by a mean 1.0, 1.6, 1.0 and 1.7 powers of ten. For the 16 metal-organics, hypothetical packings included, log10 of the calculated pressure over the measured one averaged +1.2, +1.9, +0.1 and +2.4, and 9 M(acac)3's entropies of sublimation were 12 to 20% too high, which r²SCAN+rVV10's high enthalpies offset.", "Hypothetical packings were off by 24% in 25 enthalpies and 15% in 6 temperatures, in rev-vdW-DF2. The worst temperature, ZrBr4's, was off by -44%.", "A second DFT program, our DFT code, repeated 44 early crystals' static energies on the same structures. It differed by a mean 1.5% in r²SCAN+rVV10, but was always lower in rev-vdW-DF2: by 4 to 7% for compounds with carbon, and by up to 18% for halides.", "In small crystals, 680 eV (six tested) or finer grids (five) moved the static energies by 0.6% at most. Another 3 Å on the least vacuum and the mesh's least repeat (eleven) moved them by up to 0.3%, or 2% in SbI3. A larger cell for the vibrations moved six crystals' entropies by up to 1.6%, and their lowest optical modes by up to 7%, but in 39 whose first cell had forces of over 0.04 eV/Å it moved the entropy by up to 6%, and in 17 of those a low mode by 10 to 58%. ", "For a random 30 early molecules of over 35 atoms, a longer search of the gas's shapes, from another seed, gained at most 0.6 kJ/mol (0.3% of the static energy). "], "spin": {"net_unpaired_electrons": "0", "about": "No other spin of the crystal's own molecule was calculated."}, "sublimation": [{"change": "W(C4H6)(CO)4, crystal → W(C4H6)(CO)4, gas", "static_energy_kJ_per_mol": {"rev-vdW-DF2": 88.0, "r²SCAN-D4": 84.5, "r²SCAN+rVV10": 96.0, "PBE0-D4": 82.9, "range": "13.1 kJ/mol, 15% of their mean size"}, "enthalpy_at_298_K_kJ_per_mol": {"rev-vdW-DF2": 82.5, "r²SCAN-D4": 79.0, "r²SCAN+rVV10": 90.5, "PBE0-D4": 77.4, "range": "13.1 kJ/mol, 16% of their mean size"}, "entropy_at_298_K_and_1_bar_J_per_mol_K": 205, "zero_point_change_kJ_per_mol": -3.5}], "vapour_pressure_over_the_crystal": {"°C": [0, 25, 50, 100], "log10_Pa": {"r²SCAN-D4": [0.6, 1.8, 2.9, 4.6], "r²SCAN+rVV10": [-1.6, -0.2, 1.0, 3.0], "PBE0-D4": [0.9, 2.1, 3.2, 4.8]}, "K_at_which_it_is_133_Pa_(1_Torr)": {"rev-vdW-DF2": 318, "r²SCAN-D4": 304, "r²SCAN+rVV10": 349, "PBE0-D4": 298, "range": "51 K, 16% of their mean size"}}, "parts_of_the_first_static_energy_kJ_per_mol": {"parting_the_rigid_molecules_in_rev-vdW-DF2": 90.4, "their_relaxing_in_the_gas_in_rev-vdW-DF2": -2.4, "the_D4_term_of_r²SCAN-D4": 46.3, "the_D4_term_of_PBE0-D4": 81.9}, "in_rev-vdW-DF2": {"mean_bonds_Å": {"relaxed_crystal": {"W–C": 2.199}, "gas": {"W–C": 2.195}}, "crystal": {"density_g_per_cm3": 2.541, "short_contacts_between_molecules_Å": {"O···H": 2.42, "O···C": 3.06, "C···H": 2.83, "W···O": 3.9}, "lowest_optical_modes_at_Γ_cm-1": "29 33 43 49 52 61 63 67 74 81 84 88", "space_group": "P-1", "hall_symbol": "-P 1", "cell_Å_and_degrees": [6.478, 6.899, 11.135, 82.832, 80.479, 69.096], "fractional_sites": "W 0.6668 0.5903 0.7453; O 0.8597 0.2565 0.9601; O 0.4745 0.7539 0.4899; O 0.2822 0.4019 0.8134; O 0.0359 0.2342 0.5973; C 0.7897 0.3909 0.8867; C 0.5454 0.7038 0.5828; C 0.4290 0.4667 0.7837; C 0.8954 0.3642 0.6514; C 0.4098 0.9327 0.8017; C 0.8703 0.8356 0.6897; C 0.5860 0.8582 0.8718; C 0.8152 0.8111 0.8158; H 0.2421 0.9465 0.8456; H 0.4199 0.0286 0.7169; H 0.7595 0.9536 0.6327; H 0.0449 0.7760 0.6502; H 0.5558 0.8152 0.9692; H 0.9457 0.7351 0.8740"}, "gas": {"W(C4H6)(CO)4": {"search": "The learned potential OrbMol-v2 relaxed 32 shaken starts, with any groups turned, and no other isomer tried. DFT relaxed the shape that it has in the crystal's start, and the potential's lowest. They ended within 0.3 kJ/mol.", "ligand_atoms_at_bonding_distance": "W has 8 C", "dipole_D": 4.32, "symmetry_within_0.3_Å": {"symmetry_number": 1}, "lowest_modes_cm-1": "50 61 76 80 82 83 90 114 270 278 302 386", "structure_Å": "W -0.008 -0.041 -0.010; O 2.041 1.166 2.071; O -1.562 2.576 -0.859; O 2.140 0.864 -2.215; O -1.961 0.192 2.504; C 1.271 0.755 1.297; C -0.966 1.631 -0.522; C 1.362 0.495 -1.437; C -1.270 0.038 1.580; C 1.204 -2.140 -0.123; C -0.936 -1.303 -1.863; C -0.134 -2.342 0.236; C -1.208 -1.922 -0.637; H 1.984 -2.334 0.614; H 1.520 -2.187 -1.165; H -0.055 -1.571 -2.446; H -1.759 -0.869 -2.431; H -0.389 -2.704 1.233; H -2.232 -1.982 -0.266"}}}, "run_times": ["r²SCAN single point on a molecule, to choose its spin, in VASP (19 atoms): 51 s on 16 vCPUs (AMD EPYC).", "rev-vdW-DF2 relaxation of a crystal and its cell in VASP (38 atoms): 1,524 s on 16 vCPUs (AMD EPYC).", "rev-vdW-DF2 force constants of a crystal by finite differences in VASP (114 atoms): 4,827 s on 16 vCPUs (AMD EPYC).", "phonons and free energies from the force constants, in Phonopy (38 atoms): 2 s on 4 vCPUs (Intel Xeon).", "single points on a crystal, up to r²SCAN+rVV10, in VASP (38 atoms): 395 s on 16 vCPUs (AMD EPYC).", "single points on a crystal, up to PBE0, in VASP (38 atoms): 4,008 s on 16 vCPUs (AMD EPYC).", "rev-vdW-DF2 single point on a molecule in its crystal's shape, in VASP (19 atoms): 95 s on 16 vCPUs (Intel Xeon).", "a search of a molecule's shapes, with the learned potential OrbMol-v2 (19 atoms): 64 s on 8 vCPUs (AMD EPYC).", "rev-vdW-DF2 relaxation of a molecule in VASP, 2 runs (19 atoms): 953 to 1,258 s each on 16 vCPUs (AMD EPYC).", "rev-vdW-DF2 force constants of a molecule by finite differences in VASP (19 atoms): 2,701 s on 16 vCPUs (AMD EPYC).", "single points on a molecule, up to r²SCAN+rVV10, in VASP (19 atoms): 230 s on 16 vCPUs (Intel Xeon).", "single points on a molecule, up to PBE0, in VASP (19 atoms): 122 s on 16 vCPUs (AMD EPYC)."]}